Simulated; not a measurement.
{"material": "amorphous Nb₆₁Si₃₉ oxide", "nominal_atomic_percent": {"Nb": 18.46, "O": 69.74, "Si": 11.8}, "how_its_cells_were_made": "The learned potential PET-MAD-S 1.6 cooled 6 melts of about 98 atoms (starting temperature 3500 to 4300 K) at 78 to 95 K/ps, with its pressure corrected to DFT's, to 45% of their starting temperature, and then to 300 K in a few ps. VASP, in r²SCAN+rVV10 without spin, then relaxed each glass's atoms and volume at 0 K. Springs kept the hot anions from pairing. So fast a quench leaves more disorder than a real glass has, and the composition may really crystallise or unmix.", "cell": "Number 2 of 6. One cell's values scatter about the glass's.", "atoms_in_the_cell": {"Nb": 18, "O": 67, "Si": 11}, "structure": {"method": "A learned potential's quench, last relaxed in r²SCAN+rVV10 by our DFT code.", "cubic_cell_side_angstrom": 11.351, "positions_angstrom": {"Nb": [[6.44, 10.16, 2.94], [11.06, 3.24, 6.21], [2.3, 4.8, 3.23], [6.08, 1.91, 1.26], [1.95, 9.92, 10.33], [4.22, 5.85, 6.38], [4.93, 11.04, 6.09], [7.5, 5.2, 0.6], [2.25, 11.22, 7.55], [5.87, 0.99, 9.11], [9.24, 9.44, 4.5], [3.5, 7.42, 9.1], [3.04, 2.96, 5.67], [0.54, 7.78, 4.07], [3.23, 9.44, 2.21], [1.65, 4.35, 9.18], [6.05, 2.2, 5.07], [5.12, 4.41, 9.76]], "O": [[7.74, 2.67, 4.36], [0.26, 1.3, 3.22], [9.95, 7.77, 4.03], [5.51, 2.27, 2.91], [7.33, 8.18, 7.81], [5.94, 6.68, 6.02], [3.06, 4.27, 7.06], [6.36, 1.25, 6.66], [9.08, 4.17, 0.01], [10.3, 1.46, 6.26], [5.77, 3.5, 0.29], [3.35, 5.72, 4.76], [6.79, 5.23, 10.15], [1.24, 3.6, 5.09], [3.15, 10.48, 5.99], [2.02, 0.28, 9.42], [1.95, 6.1, 8.92], [2.71, 9.4, 8.56], [9.85, 4.41, 5.96], [1.85, 8.32, 2.69], [4.35, 0.33, 7.88], [5.23, 1.05, 10.78], [0.07, 9.76, 10.45], [9.95, 3.23, 3.13], [7.55, 8.66, 10.45], [5.54, 9.3, 6.38], [4.11, 6.1, 10.73], [10.1, 2.32, 9.73], [5.89, 6.07, 1.25], [10.83, 2.34, 0.83], [9.57, 0.1, 8.43], [6.16, 0.01, 4.52], [2.13, 1.61, 6.74], [7.72, 4.48, 2.39], [9.42, 0.08, 11.02], [7.6, 8.57, 5.08], [5.53, 2.92, 8.75], [4.19, 1.39, 5.19], [1.09, 3.69, 2.28], [0.86, 5.96, 3.73], [0.32, 4.25, 10.54], [3.31, 5.58, 1.86], [4.71, 9.46, 3.42], [1.05, 8.07, 5.67], [11.16, 10.03, 3.88], [4.11, 8.02, 1.26], [4.73, 5.67, 8.4], [3.4, 7.32, 7.11], [0.06, 10.83, 1.4], [2.18, 10.88, 3.02], [2.95, 10.34, 0.51], [8.38, 10.51, 3.28], [3.2, 3.67, 9.91], [0.48, 3.6, 7.88], [8.47, 6.79, 0.68], [7.91, 2.0, 1.76], [5.14, 3.71, 5.68], [7.65, 1.47, 9.63], [3.27, 3.3, 3.79], [7.06, 8.77, 1.76], [0.46, 10.83, 7.19], [9.5, 9.12, 0.85], [6.51, 10.5, 8.91], [9.49, 10.28, 6.14], [5.16, 8.29, 9.33], [2.4, 8.06, 10.53], [5.92, 11.27, 1.63]], "Si": [[10.39, 3.33, 10.96], [6.66, 8.91, 9.12], [6.65, 8.1, 6.33], [10.29, 0.03, 7.0], [0.58, 11.1, 2.92], [4.36, 6.46, 0.95], [9.19, 0.99, 9.7], [8.1, 8.36, 0.58], [8.36, 3.11, 2.92], [11.24, 2.63, 2.36], [10.41, 10.31, 0.26]]}}, "density": {"method": "The volume that VASP's r²SCAN+rVV10 gave after the learned potential's quench.", "known_error": "It was 4% from the measured density (root mean square) in 45 oxide glasses and dense films.", "g_per_cm3": 3.47}, "thermal_conductivity": {"method": "Calculated by the harmonic theory of Allen and Feldman, in r²SCAN+rVV10 without spin, by our plane-wave PAW DFT code. That relaxed the cell's atoms again at its volume, to 0.003 eV/Å, and found its force constants by perturbation theory, at 500 eV and Γ. They were interpolated to 4×4×4 wavevectors, with the long-ranged forces of the Born charges. A mode's diffusivity sums its couplings to the others by the heat flux, and we gave that sum's delta function a Gaussian's standard deviation of 1.3 meV, which is four spacings of the lower half of the modes. The modes have Bose–Einstein statistics, and the structure is frozen at every temperature. Anharmonicity, the long free paths of sound waves, any electrons' heat and a film's interfaces are left out.", "known_error": "It usually reads low, and it failed its check on films. For about 55 bulk oxide glasses at room temperature, it gave a median 0.8 of the measured value, and 0.65 to 1.1 for eight in ten. About a quarter of those were measured as diffusivities, which we multiplied by our own heat capacities. For 19 oxide and nitride films the median was 0.8 too, but that range was 0.5 to 1.6, and it predicted the changes between one laboratory's films no better than assuming none. In–Zn and In–Ga–Zn oxides read 0.45 to 0.75, and no oxide of Hf or Zr could be checked. Other temperatures are nearly unchecked, and the cold values can be much lower still, as Si₃N₄'s was at 100 K.", "cautions": ["Some of these results are doubtful; see the notes after them."], "at_300_k_w_per_m_k": 0.683, "along_x_y_and_z_at_300_k_w_per_m_k": [0.683, 0.698, 0.668], "by_temperature_w_per_m_k": {"100 K": 0.357, "150 K": 0.48, "200 K": 0.568, "250 K": 0.633, "300 K": 0.683, "400 K": 0.751, "500 K": 0.794, "600 K": 0.821}, "notes_on_the_results": {"cautions": ["In this cell, some interpolated modes away from Γ are imaginary, and are left out."]}}, "dielectric_response": {"method": "Perturbation theory in r²SCAN+rVV10 by our DFT code, on a shifted 2×2×2 mesh, with the ions' part from the harmonic modes at Γ. One soft mode can dominate that part in a cell.", "known_error": "These weren't themselves checked against measurements. In 356 oxide cells both constants were a median 2% above those of a method in VASP, whose static constant erred by about 25% against measured oxides. That one was 1.6 to 1.8 times too high for five of nine films with much La or Zr, and only 0.4 to 0.6 of the four highest measured constants, those of Nb₂O₅, SrTa₂O₆, LaLuO₃ and a bismuth borate.", "electronic_dielectric_constant": 3.42, "static_dielectric_constant": 13.1, "mean_born_charges_e": {"Nb": 5.57, "O": -2.15, "Si": 3.97}}, "run_times": ["r²SCAN+rVV10 relaxation, perturbation theory with a field and Allen–Feldman sums in our DFT code (96 atoms): 466 s on 16 vCPUs (AMD EPYC)."]}